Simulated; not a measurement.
{"defect": "interstitial H", "place": "0.9 Å into the amorphous SiO₂ from interface 2, GaN(1-100) under SiO₂", "stack": "SiO₂ on GaN(1-100)", "series": ["interstitial H in a stack of SiO₂ on GaN(1-100), by its depth at interface 2, GaN(1-100) under SiO₂"], "model": "The clean cell has 269 atoms and is 12.7 × 10.4 Å in the plane. It repeats 13 Å of GaN and 12 Å of amorphous SiO₂, with no vacuum. In the plane the GaN has r²SCAN's lattice constant (a = 3.184 Å). The film is one small, fully bonded network of about 2.2 g/cm³, which stands in for the glass. Each face has seven Ga–O and seven N–Si bonds to the film. The cell is one of 48 networks that were annealed by switching bonds under a model of springs, with four H atoms on chosen sorts of site. The learned potential PET-MAD relaxed the lowest, and r²SCAN chose among eight for a low energy, a clean gap, a small field in the channel and a usual density. The cell was aged until 47 anneals and pushes with PET-MAD proposed nothing that r²SCAN put 0.01 eV lower. r²SCAN then relaxed its atoms and its period. A real interface has many local structures, and this is only one.", "method": "Plane-wave PAW DFT in our DFT code, with waves that fade out about a cutoff of 510 eV and end at 561, the one k-point (¼, ¼, ¼) and 0.01 eV of Gaussian smearing. The meta-GGA r²SCAN and the screened hybrid HSE06 each relaxed all the atoms, at a fixed lattice. The learned potential PET-MAD, which knows no charge, relaxed 70 starts near this site and proposed 22 forms. Rough neutral single points, and then the relaxed states' orbitals, suggested which charges could be stable with the Fermi level between about -1.2 and 4.8 eV on HSE06's scale below. No charge past ±4 was tried, nor past ±2 in a cell that differs from the clean one only by an O atom or an added H. r²SCAN relaxed the likeliest forms, and some that were built by rule, with the charge +1, 0 or −1. In each charge that it held, it also relaxed any new form among the lowest two that another learned potential found from those forms and 32 or more distortions. That search had two rounds, whose starts and forms are counted together, repeats included. The second had more and other distortions, and handed up to twice as many forms to r²SCAN. HSE06 relaxed the lowest of them and further starts, with the charge +1 or −1. Each charge's lowest state was then solved again, in every functional, with a free spin and a search for lower electronic states. A charge counts only if it stays at the defect. Its periodic images are removed by this study's own solution of Komsa and Pasquarello's model, with a Gaussian charge and a fitted dipole between layers of calculated permittivity, lined up at the far atoms. As a check, HSE06 relaxed each state again in a cell of twice the area, without that search. A layer's band edges are calculated apart, in the same functional on a k-mesh, and lined up by the potential at its inner atoms. They are the bulk material's, and lack a thin layer's confinement, though a monolayer's are those of the lone sheet. A crystal's have r²SCAN's shift from spin–orbit coupling, which nothing else has, and a glass's lie in the tails of its bands. No energy has vibrations or temperature.", "known_errors": "Against 10 measured levels of dangling bonds at Si and SiC under SiO₂, HSE06 was 0.58 eV off on average (28% of the gap). That failed our check, as it did no better between like cases than predicting no change. On Si its +1/0 levels were on average 0.31 eV too low (28%), and its 0/−1 levels 0.13 eV too high (12%). On SiC those of a C adatom over a second-layer C, which may not be the measured centre, were 2.01 eV too high (62%). On the hollow site, which was tried afterwards, its +1/0 level was 0.43 eV too low (13%), and its 0/−1 level 0.92 eV too high (28%). Against 46 measured levels of main-group defects in bulk crystals, placed in the middle of such stacks' channels, HSE06 gave a value for 43, and was 0.13 eV off on average (7% of the gap). That missed our marks, but beat predicting no change between like cases. Against 24 measured levels of transition metals placed likewise, HSE06 was 0.18 eV off on average (13% of the gap). That passed our check. Against 9 measured levels in insulators, which are less surely assigned, HSE06 gave a value for 7, and was 0.54 eV off on average (8% of the insulator's calculated gap), mostly too low. That missed our marks, but beat predicting no change between like cases. Against 36 measured valence offsets at insulators, HSE06 was 0.73 eV off on average (36% of their size), mostly too low. That missed our marks, but beat predicting no change between like cases. HSE06's isotropic hyperfine couplings were a median of 22% from 9 measured ones. That missed our marks, but beat predicting no change between like cases. A 4×4 k-mesh moved r²SCAN's formation energies of seven defects by up to 0.03 eV (about 1%) in a stack on Si that is 12 Å wide, and a Si vacancy's by 0.18 eV (about 5%) in one of 11 Å. The search for forms had one round unless the method says two, and it can miss a lower one, above all in a glass. After one round, a harder search put some charge over 0.1 eV lower in r²SCAN in 18 of 70 random defects, by 0.55 eV on average (19% of those formation energies) and up to 1.3. After two, a third round did so in 8 of 50 others, by 0.47 eV on average (23% of those formation energies) and up to 1.0. A state with fewer than two unpaired electrons had our DFT code's light search for lower electronic states, and its standard one lowered none of 180 such states. In 139 defects, VASP's r²SCAN levels on the same structures differed by 0.02 eV on average (0.8% of the first layer's HSE06 gap).", "notes": ["The defect may have further levels in its own layer's wider gap, since a charge whose orbital lies in the bands of GaN can't be kept on it here.", "In charge −1 it lies 3.4 Å into the amorphous SiO₂ from interface 2, GaN(1-100) under SiO₂."], "conventions": "Edges, levels and orbitals count from each functional's own valence edge of GaN, where that layer comes nearest to the defect. A formation energy has the Fermi level there, and exchanges atoms with H₂ molecules. Atoms keep their numbers in the clean stack. The near atoms' places count from the defect's centre, with z across the layers. Each is at its periodic image nearest that, so a bond may cross the cell's edge. An IAO charge is an atom's charge in our DFT code's intrinsic atomic orbitals. A distortion includes any shift of whole layers against each other, which so small a cell can exaggerate.", "band_edges_eV": {"HSE06": {"GaN": {"valence": 0.0, "conduction": 3.21}, "amorphous SiO₂": {"valence": -1.24, "conduction": 6.23}}, "HISS": {"GaN": {"valence": 0.0, "conduction": 4.06}, "amorphous SiO₂": {"valence": -1.47, "conduction": 7.07}}, "TASK": {"GaN": {"valence": 0.0, "conduction": 3.11}, "amorphous SiO₂": {"valence": -1.06, "conduction": 7.44}}, "r²SCAN": {"GaN": {"valence": 0.0, "conduction": 2.36}, "amorphous SiO₂": {"valence": -0.96, "conduction": 5.4}}, "G₀W₀ from HSE06, in the bulk crystal, on HSE06's scale, with no like correction to the defect's levels": {"known_error": "G₀W₀'s edges aren't shown to be better than the hybrids'. It has no vertex terms or vibrations, its gap of Si is 1.41 eV, or 26% over the 1.12 measured at room temperature, and a start from r²SCAN made seven crystals' gaps 6 to 15% narrower.", "GaN": {"valence": -0.8, "conduction": 3.11}}}, "lowest held charges as the Fermi level rises through the gap of GaN": {"HSE06": ["+1", "−1"], "HISS": ["+1", "−1"], "TASK": ["+1", "−1"], "r²SCAN": ["+1"]}, "charge_transition_levels": [{"charges": "+1/−1", "eV": {"HSE06": 3.12, "HISS": 3.52, "TASK": 2.3, "r²SCAN": 2.46}, "against GaN": {"in the gap": ["HSE06", "HISS", "TASK"], "over the conduction edge": ["r²SCAN"]}, "in_HSE06": {"both_charges_can_be_the_lowest": true, "mass_weighted_distortion_angstrom_root_u": 9.6, "note": "The two charges differ in their bonds, so the distortion and any relaxation energy include that rebonding, which may have a barrier.", "from the edges of GaN, eV": {"over_valence": 3.12, "under_conduction": 0.09}, "from the edges of amorphous SiO₂, eV": {"over_valence": 4.36, "under_conduction": 3.11}, "eV in a cell of twice the area": 3.16}}], "charge_states": [{"charge": "+1", "formation_energy_eV": {"HSE06": -2.47, "HISS": -2.87, "r²SCAN": -1.82}, "in_HSE06": {"net_spin_moment_mu_B": 0, "atoms": [{"atom": "H270", "bonds_angstrom": {"O206": 1.045}, "iao_charge": 0.39}], "new_bonds_angstrom": {"O206–H270": 1.04}, "largest_move_of_a_host_atom_angstrom": {"within 5 Å": 0.27, "beyond": 0.06}, "included_correction_for_periodic_images_eV": 0.14, "near_atoms_angstrom": {"H270": [0.0, 0.0, 0.0], "O206": [-1.03, -0.12, 0.11], "O210": [1.4, -0.26, 0.25], "Si195": [-1.25, -1.79, 0.1], "O268": [0.14, -2.35, -0.53], "Ga5": [-1.44, 0.83, 1.74], "Si197": [1.56, -1.86, 0.15], "O207": [1.42, 1.71, -1.23], "Ga6": [1.72, 0.63, 1.83], "N24": [0.09, 0.14, 2.71], "Ga22": [0.13, -1.81, 2.73], "N11": [-1.4, -2.44, 1.71], "Si199": [1.64, 2.9, -0.15], "O230": [-2.67, -1.96, -0.56], "N8": [1.7, 2.54, 1.57], "N7": [-1.44, 2.76, 1.51], "N12": [1.68, -2.45, 1.79]}}, "change of HSE06's formation energy in a cell of twice the area, eV": -0.02, "higher_forms_without_the_electronic_search": {"r²SCAN": [{"eV_higher": 0.22, "net_spin_moment_mu_B": 0, "new_bonds_angstrom": {"O206–H270": 0.97}}, {"eV_higher": 0.38, "net_spin_moment_mu_B": 0, "new_bonds_angstrom": {"O223–H270": 0.97}}]}}, {"charge": "−1", "formation_energy_eV": {"HSE06": 3.76, "HISS": 4.18, "r²SCAN": 3.1}, "in_HSE06": {"net_spin_moment_mu_B": 0, "atoms": [{"atom": "H270", "bonds_angstrom": {"Si186": 1.468}, "iao_charge": -0.19}, {"atom": "N4", "bonds_angstrom": {"Ga17": 1.835, "Ga21": 1.839, "Ga3": 1.857}, "bond_angles_degrees": [112.4, 114.6, 117.2], "iao_charge": -0.94, "iao_charge_in_the_clean_stack": -0.93}, {"atom": "Si186", "bonds_angstrom": {"H270": 1.468, "O223": 1.604, "O238": 1.614, "O230": 1.649}, "bond_angles_degrees": [99.5, 107.1, 107.8, 109.8, 114.5, 117.8], "iao_charge": 1.56, "iao_charge_in_the_clean_stack": 1.72}], "new_bonds_angstrom": {"Si186–H270": 1.47}, "broken_bonds_angstrom": {"N4–Si186": 3.43}, "largest_move_of_a_host_atom_angstrom": {"within 5 Å": 1.32, "beyond": 0.14}, "included_correction_for_periodic_images_eV": 0.04, "near_atoms_angstrom": {"O206": [-1.07, -0.05, 0.17], "O210": [1.79, -0.25, 0.28], "Si195": [-1.18, -1.64, 0.01], "O268": [0.24, -2.25, -0.54], "Ga5": [-1.44, 0.78, 1.71], "Si197": [1.65, -1.82, 0.15], "O207": [1.42, 1.67, -1.23], "Ga6": [1.71, 0.6, 1.85], "N24": [0.09, 0.1, 2.73], "O230": [-2.42, -1.87, -0.96], "Ga22": [0.08, -1.84, 2.67], "N11": [-1.44, -2.44, 1.59], "Si199": [1.62, 2.84, -0.13], "N8": [1.68, 2.51, 1.6], "N7": [-1.45, 2.74, 1.52], "N12": [1.67, -2.47, 1.79], "Si186": [-3.84, -1.07, -1.23], "O223": [-4.29, 0.03, -0.15], "Ga21": [-3.1, -1.83, 2.51], "H270": [-3.72, -0.38, -2.52], "O238": [-4.84, -2.33, -1.36], "N4": [-4.65, -2.51, 1.78], "Ga3": [-4.66, -4.35, 1.55], "Ga17": [-6.24, -1.87, 2.44]}}, "change of HSE06's formation energy in a cell of twice the area, eV": 0.07, "higher_forms_without_the_electronic_search": {"r²SCAN": [{"eV_higher": 0.15, "net_spin_moment_mu_B": 0, "new_bonds_angstrom": {"Si195–H270": 1.47}, "broken_bonds_angstrom": {"N11–Si195": 3.13}}, {"eV_higher": 1.03, "net_spin_moment_mu_B": 0, "new_bonds_angstrom": {"Si199–H270": 1.51}}, {"eV_higher": 1.1, "net_spin_moment_mu_B": 0, "new_bonds_angstrom": {"Ga1–H270": 1.82, "Ga5–H270": 1.72}}, {"eV_higher": 1.19, "net_spin_moment_mu_B": 0, "new_bonds_angstrom": {"Si180–H270": 1.49}}, {"eV_higher": 1.28, "net_spin_moment_mu_B": 0, "new_bonds_angstrom": {"Ga1–Si186": 2.53, "O223–H270": 0.96}, "broken_bonds_angstrom": {"Ga1–O223": 3.18, "N4–Si186": 3.04}}, {"eV_higher": 1.74, "net_spin_moment_mu_B": 0, "new_bonds_angstrom": {"Si177–H270": 1.52}}]}}], "charges_tried_and_not_held": {"r²SCAN": {"0": "an electron lay in the stack's own empty states, wholly or in part"}}, "agreement_of_the_functionals": {"formation_energies_of_one_sign": "2 of 2"}, "run_times": ["r²SCAN relaxation in our DFT code, 10 runs (269 to 270 atoms): 61 to 644 s each on 16 vCPUs (AMD EPYC, Intel Xeon).", "search of the defect's forms with the learned potential PET-MAD, 2 runs (270 atoms): 425 to 479 s each on 16 vCPUs (AMD EPYC, Intel Xeon).", "r²SCAN single point with a search for lower states in our DFT code, 3 runs (269 to 270 atoms): 144 to 444 s each on 16 vCPUs (AMD EPYC, Intel Xeon).", "r²SCAN rough single points on the proposed forms in our DFT code, 6 runs (270 atoms): 97 to 256 s each on 16 vCPUs (AMD EPYC, AMD EPYC 9755, Intel Xeon).", "relaxations with a learned potential, and not DFT, 4 runs (270 atoms): 8 to 12 s each on one shared H100.", "r²SCAN relaxation in our DFT code, 6 runs (270 atoms): 12 to 16 s each on one H100.", "r²SCAN single point with a search for lower states in our DFT code (270 atoms): 13 s on one H100.", "HSE06 relaxation in our DFT code (269 atoms): 459 s on 16 vCPUs (AMD EPYC).", "HSE06 single point with a search for lower states in our DFT code (269 atoms): 43 s on one H200.", "HSE06 relaxation in our DFT code, 4 runs (270 to 539 atoms): 16 to 47 s each on one H100.", "HSE06 single point with a search for lower states in our DFT code, 2 runs (270 atoms): 43 s each on one H100.", "HISS single point with a search for lower states in our DFT code, 2 runs (270 atoms): 57 to 59 s each on one H100.", "HISS single point with a search for lower states in our DFT code (269 atoms): 66 s on one H200.", "TASK single point with a search for lower states in our DFT code, 2 runs (270 atoms): 13 to 14 s each on one H100.", "TASK single point with a search for lower states in our DFT code (269 atoms): 142 s on 16 vCPUs (AMD EPYC).", "HSE06 relaxation in our DFT code (538 atoms): 42 s on one H200."]}